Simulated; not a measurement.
{"formula": "NbAu", "space_group": "Cmme", "property": "surface energy and work function", "of": {"face": "(0 0 1)", "termination": "Au, with Nb at 2.16 Å beneath it as cut"}, "method": {"name": "r²SCAN on a slab", "program": "dft", "known_error": "In our r²SCAN tests, work functions were 0.2 eV too low on average and up to 0.7 (37 faces of 16 crystals), and five elements' mean surface energies within 21% of measurement; compounds' are untested."}, "notes": ["The surface stress is rough: in our test on one face of a metal, it went from 0.8 to 1.9 N/m with the mesh and the thickness.", "The cut breaks 50.4 Au–Au (2.95 to 3.16 Å) bonds per nm², for the two new faces together.", "The slab is bare and stoichiometric. A learned potential (PET-OMat) chose its cut and starting positions, from which r²SCAN relaxed it. A reconstruction may have been missed, and no other thickness was tried.", "The values leave out spin–orbit coupling."], "values": {"surface_energy_J_per_m2": 1.08, "work_function_eV": 4.28, "tensile_surface_stress_averaged_over_directions_N_per_m": 0.7, "outer_atoms_move_out_from_slab_middle_A": {"Au": -0.05}}, "structure": {"cell": {"a": 3.684, "b": 4.31, "c": 8.896}, "sites": [["Nb", "4g", 0, 0.25, 0.1273], ["Au", "4g", 0, 0.25, 0.6296]], "relaxed_in": "r²SCAN", "starting_structure": "a calculated one from the Alexandria database", "slab": {"atoms": 8, "thickness_A": 17.8, "surface_cell": {"a": 2.83, "b": 2.83, "gamma": 99.0}}}, "ground_state": {"method": "r²SCAN", "program": "dft", "energy_above_hull_meV_per_atom": 41, "magnetic_order": "none"}, "run_times": {"this_property": ["The learned potential PET-OMat, first guess at the structure, which DFT may not use (4 atoms): 6 s on 4 vCPUs (AMD EPYC).", "The learned potential PET-OMat, screening and relaxations of candidate slabs, 3 runs (at most 112 atoms): from 33 s (1 face) to 76 s (13 faces) on 16 vCPUs, summing to 2.4 min.", "r²SCAN relaxation in a fixed cell (8 atoms, 169 k-points, cell with vacuum, 4 steps): 17 s on 4 vCPUs (Intel Xeon 6975P-C).", "r²SCAN single point, 2 runs: 15 s (4 atoms, 3,200 k-points) and 21 s (8 atoms, 400 k-points, cell with vacuum) on 4 vCPUs (AMD EPYC 9R45).", "r²SCAN relaxation in a fixed cell, 4 runs (cell with vacuum): from 39 s (24 atoms, 52 k-points, 6 steps) to 1.9 min (48 atoms, 39 k-points, 5 steps) on 16 vCPUs, summing to 4.8 min.", "r²SCAN single point, 5 runs: from 16 s (8 atoms, 1,920 k-points) to 1.8 min (24 atoms, 140 k-points, cell with vacuum) on 16 vCPUs, summing to 6.0 min.", "r²SCAN single point, 2 runs (4 atoms): 55 s (3,360 k-points) and 82 s (3,000 k-points) on 4 vCPUs (Intel Xeon).", "Together these used 3.7 vCPU-hours.", "These runs were for 5 cuts of its faces together."]}}